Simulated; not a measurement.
{"formula": "BaMn2As2", "space_group": "I4/mmm", "property": "sound speeds, the Debye temperature, and rough estimates of the thermal conductivity", "method": {"name": "Christoffel's equation for sound, starting from the crystal as relaxed in LAK", "program": "VASP 6.6.1", "run_in": "LAK", "by_quantity": ["Debye temperature, longitudinal speed of sound, transverse speed of sound: LAK, from the elastic constants"], "in_general": "The elastic constants, from strained cells in the ground state's own method, give the speeds and the Debye temperature. Cahill's model gives the conductivity of a glass, and Slack's formula a rough one for the crystal, with no scattering calculated and the anharmonicity guessed from Poisson's ratio. In our test on 51 measured crystals, with r²SCAN's elastic constants, Slack's was typically off by a factor of 2.6, either way. The ground state's own program gives the stresses. Our own scripts fit the elastic constants to them, and apply the published formulas."}, "structure": {"cell": {"a": 4.232, "c": 13.769}, "sites": [["Ba", "2a", 0, 0, 0], ["Mn", "4d", 0, 0.5, 0.25], ["As", "4e", 0, 0, 0.3593]], "relaxed_in": "LAK", "starting_structure": "a calculated one from the Materials Project"}, "values": {"longitudinal_sound_speed_of_a_polycrystal_in_km/s": 3.91, "shear_sound_speed_of_a_polycrystal_in_km/s": 2.22, "Debye_mean_of_the_sound_speeds_in_km/s": 2.42, "highest_sound_speed_in_any_direction_in_km/s": 4.53, "lowest_sound_speed_in_any_direction_in_km/s": 1.8, "acoustic_impedance_of_a_polycrystal_in_MRayl": 20.9, "Debye_temperature_from_the_elastic_constants_in_K": 247, "least_lattice_thermal_conductivity_at_300_K_by_Cahill's_model_in_W/(m_K)": 0.52, "lattice_thermal_conductivity_at_300_K_by_Slack's_formula_in_W/(m_K)": 5.2}, "notes_on_the_results": {"notes": ["Sound, from the elastic constants by VASP's LAK: in a polycrystal 3.91 km/s lengthwise and 2.22 in shear, from a bulk modulus of 46.6 GPa, a shear modulus of 26.3 GPa and a density of 5.35 g/cm³. Its acoustic impedance is 20.9 MRayl.", "The three waves' speeds in km/s are 4.53, 2.28 and 1.80 along a; 3.85, 1.80 and 1.80 along c. Over all directions they range from 1.80 to 4.53.", "Debye temperature: 247 K, from a mean speed of 2.42 km/s, which is over the single crystal's directions and weights the slowest waves most.", "Cahill's model gives 0.52 W/(m K) at 300 K for the conductivity that its lattice would have as a glass, which is roughly the least that it could have.", "Slack's formula gives 5.2 W/(m K) at 300 K, for 5 atoms in the primitive cell and a Grüneisen parameter of 1.56, which is only guessed from Poisson's ratio, 0.26. No scattering of phonons was calculated."]}, "run_times": {"this_calculation": ["The learned potential PET-OMat, finite-difference Hessian to precondition DFT's relaxation, 5 runs (5 atoms): 8 to 9 s each on 4 vCPUs (Intel Xeon), summing to 43 s.", "VASP, LAK relaxation in a fixed cell for the elastic constants, 5 runs (5 atoms, 400 k-points, spin-polarised): from 6.6 min (3 steps) to 21 min (6 steps) on 16 vCPUs, summing to 69 min.", "Together these used 18 vCPU-hours."]}}